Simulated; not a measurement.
{"property": "XPS core-level shifts at a defect", "host": "rutile GeO₂", "formula": "GeO2", "space_group": "P4_2/mnm", "defect": "W on a site of Ge", "symbol": "W_Ge(+2)", "charge": 2, "series": ["Core-level shifts of the host's atoms around a guest on a site of Ge in rutile GeO₂"], "method": "Every value is calculated by DFT, and not measured, in the plane-wave PAW program VASP 6.6.1. The cell has 144 sites, on a lattice from r²SCAN in our DFT code, with one mean-value k-point, a cutoff of 410 eV, a finer grid for the density than usual and the PAW files Ge_d_GW, O and W_sv. The start is the lowest state of this charge in an earlier search of many sites, shapes and spins, in r²SCAN and HSE06. Its relaxation is in the meta-GGA r²SCAN, as a closed shell. That state's bonds, charges and core levels are used to choose at most three atoms, within 5.5 Å of the defect. On that structure, r²SCAN, the screened hybrid HSE06 and the GGA PBEsol give each one's binding energy as the difference of two total energies (ΔSCF), without and with a whole core hole. Its electron leaves the cell, the valence electrons relax, and the atoms and the other core electrons are held. The hole has no spin, and there is no spin–orbit coupling. Such an energy holds a constant of the PAW file, so only its shift is given, from a reference in the same supercell. Our own code aligns each cell with the perfect one by its far atoms' core levels, and takes out the potential of a charged defect's images, as Kumagai and Oba's point charges (Phys. Rev. B 89, 195205) in the crystal's calculated static permittivity. Bader charges are from critic2, with the smooth valence density summed in the whole density's basins, so they can differ from all-electron ones. The warm-ups start from neutral atoms' density, which in a charged cell draws a harmless warning from VASP's mixer (BRMIX).", "definitions": "A positive shift is to a higher binding energy. It's that between two peaks of one sample, with one Fermi level, in the limit of few defects. A defect that moves the Fermi level also moves all the peaks together, which isn't counted. A charged defect's own potential is counted, with no screening by free carriers or by a nearby defect of the other sign. The initial-state part is from the Kohn–Sham core level in the ground state, and the screening part is the rest, which is negative where the electrons screen the hole better than at the reference. The final state is the one that an SCF with a closed shell reached, and there are no satellites, widths or intensities. Few atoms lie beside a dilute defect, so a shift doesn't show that its peak could be seen. A small v is a vacancy.", "lab_check": "This method missed its lab check, whose mark was a mean miss of 25%. On 36 shifts of a host's atom with one or two known bonds changed, r²SCAN's mean miss was 0.63 eV, or 56% of the measured shifts' mean size (59% in HSE06 and 52% in PBEsol). Of the 34 that were measured at 0.3 eV or more, it gave 33 the right sign and 1 almost no shift, but it gave the smaller shift of Si–H in silicon the wrong sign. All are lines of O, C, Si, Ge or As, so no metal's line was checked, and none was measured at a lone defect in a bulk crystal. They are of the same bond at a surface, at an interface or in a film, where its strain, screening and charge differ. Our shift was too large in 13 of the 14 where our defect was charged (mostly O–H), and too small in 15 of the 22 where it was neutral. On 6 shifts between two forms of a guest, mostly in heavily doped or implanted samples, r²SCAN's mean miss was 2.55 eV (89%), with every sign right. Most of that miss is from two shifts in SiO₂ between forms of opposite charge, which it made about 2.5 times too large.", "known_error": "In our tests in r²SCAN, a cell about twice as large moved 35 shifts at 16 charged defects by a mean 0.02 eV (1.5% of their mean size) and at most 0.08, and 12 shifts at 6 neutral ones by a mean 0.04 eV (6%) and at most 0.15, at a deep defect in silicon. A cutoff of 600 eV with harder PAW files for the light elements moved 20 shifts by a mean 0.01 eV (0.7%). Like atoms' core levels in the perfect cells differ by up to 0.04 eV, and mostly by under 0.01, so a shift of under 0.1 eV means little. Searching 47 defects again, with three times the random moves, found a state that was over 0.1 eV lower at 5 of their 154 stable charges (3%), all in oxides.", "notes": ["W's own line isn't given, as this defect is the reference for W's other forms in this crystal."], "lines": [{"line": "O 1s", "atom": "O2", "which": "the O whose bonds the defect changes most, or one of several such, which is on or near a site of its own, 1.9 Å from the nearest part of the defect", "neighbours_in_r²SCAN": "1 W at 1.90 Å and 2 Ge at 1.95 to 1.98 Å", "Bader_charge_in_r²SCAN_e": -1.19, "against": "the line of O in the perfect crystal", "note": "With the hole the lowest empty level lies only 0.18 eV in PBEsol above the highest filled one, at this k-point. So some charge may have fallen towards that hole, or another final state may lie close by, and this shift is less sure.", "shift_eV": {"r²SCAN": 1.04, "HSE06": 1.1, "PBEsol": 0.97}, "agreement_between_methods": "The three methods agree on the sign. They span 0.13 eV, or 13% of their mean size.", "parts_in_r²SCAN_eV": {"initial_state": 1.5, "screening": -0.46}, "alignment_and_images_included_in_r²SCAN_eV": 0.62, "reference_sites_in_r²SCAN": [{"neighbours": "3 Ge at 1.88 to 1.91 Å", "Bader_charge_e": -1.29}]}, {"line": "Ge 2p", "atom": "Ge8", "which": "of the Ge at and around the defect, the one with the largest initial-state shift, which is on or near a site of its own, 3.0 Å from the nearest part of the defect", "neighbours_in_r²SCAN": "6 O at 1.84 to 1.95 Å", "Bader_charge_in_r²SCAN_e": 2.59, "against": "the line of Ge in the perfect crystal", "shift_eV": {"r²SCAN": 0.85, "HSE06": 0.88, "PBEsol": 0.81}, "agreement_between_methods": "The three methods agree on the sign. They span 0.07 eV, or 8% of their mean size.", "parts_in_r²SCAN_eV": {"initial_state": 0.92, "screening": -0.07}, "alignment_and_images_included_in_r²SCAN_eV": 0.6, "reference_sites_in_r²SCAN": [{"neighbours": "6 O at 1.88 to 1.91 Å", "Bader_charge_e": 2.58}]}], "structure_in_r²SCAN": {"shape": "One W lies on a 6-fold site of Ge, with 6 O at 1.90 to 1.92 Å.", "largest_force_eV_per_Å": 0.03, "triplet_above_the_closed_shell_at_this_structure_and_k_point_eV": 1.82, "nearest_and_most_shifted_atoms": {"columns": "atom, x, y and z (Å from the defect's middle), Bader charge (e), and initial-state shift (eV; Ge 2p and O 1s) from its own site in the perfect crystal, or for one of the defect's own atoms from its reference", "rows": ["W1 0.000 0.000 0.000 +3.14 –", "O2 0.868 0.869 -1.448 -1.19 +1.50", "O3 0.868 0.869 1.449 -1.18 +1.49", "O4 -0.870 -0.869 -1.449 -1.19 +1.49", "O5 -0.870 -0.869 1.450 -1.19 +1.49", "O6 1.360 -1.362 0.000 -1.21 +1.38", "O7 -1.362 1.360 0.000 -1.21 +1.38", "Ge8 -0.001 -0.001 -2.965 +2.59 +0.92", "Ge9 -0.001 -0.001 2.966 +2.59 +0.92", "O10 3.054 1.352 0.000 -1.29 +0.58", "O11 -1.352 -3.054 0.000 -1.29 +0.58", "O12 1.351 3.055 0.000 -1.29 +0.59", "O13 -3.055 -1.351 0.000 -1.29 +0.58", "O14 1.333 -1.334 -2.859 -1.28 +0.69", "O15 1.333 -1.334 2.860 -1.28 +0.69", "O16 -1.335 1.334 -2.859 -1.28 +0.69"]}, "primitive_cell_Å": ["0.0000 0.0000 2.8701", "4.4116 0.0000 0.0000", "0.0000 4.4116 0.0000"], "supercell_matrix": [[3, 0, 2], [-3, 2, 0], [-3, 0, 2]], "nearest_image_Å": 12.3}, "run_times": ["r²SCAN relaxation in VASP, with core levels and a triplet's single point (144 atoms): 773 s on 16 vCPUs (AMD EPYC).", "r²SCAN relaxation of the perfect cell in VASP, with core levels (144 atoms): 446 s on 16 vCPUs (AMD EPYC).", "r²SCAN single point in VASP, and its Bader charges in critic2, 2 runs (144 atoms): 349 to 471 s each on 16 vCPUs (AMD EPYC, Intel Xeon).", "r²SCAN single points without a core hole and with each, in VASP, from a semilocal warm-up, 3 runs (144 atoms): 334 to 999 s each on 16 vCPUs (AMD EPYC, Intel Xeon).", "HSE06 single point without a core hole, in VASP, from a semilocal warm-up, 2 runs (144 atoms): 1,291 to 1,722 s each on 16 vCPUs (AMD EPYC).", "HSE06 single point with a core hole, in VASP, from a semilocal warm-up, 4 runs (144 atoms): 765 to 1,852 s each on 16 vCPUs (AMD EPYC, Intel Xeon).", "PBEsol single points without a core hole and with each, in VASP, from a semilocal warm-up, 3 runs (144 atoms): 226 to 402 s each on 16 vCPUs (AMD EPYC, Intel Xeon).", "PBEsol single point without a core hole, in VASP, from a semilocal warm-up (144 atoms): 263 s on 16 vCPUs (AMD EPYC)."]}